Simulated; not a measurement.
{"formula": "ScHfZnGa", "space_group": "P4mm", "property": "electric field gradients and quadrupole couplings", "method": {"name": "r²SCAN", "program": "dft", "known_error": "In our tests on 74 crystals, none a known magnet or with a U, 83 quadrupole couplings lay typically 10% from the measured ones, but small ones can be far off, and in four salts with nearly degenerate d orbitals Fe's Mössbauer splittings were mostly 1.6 to 3 times too large."}, "notes": ["The gradients are for atoms at rest. Vzz is the tensor's principal value of largest size. A coupling is the size of eQVzz/h, for the isotope's tabulated quadrupole moment Q (Stone, IAEA, INDC(NDS)-0833, 2021).", "Spin–orbit coupling is left out, which can move the gradients at and beside Hf. In our tests it moved some heavy elements' by next to nothing, and Bi's in Bi₂Se₃ by over half.", "The gradients are those of the magnetic state, whose order, uneven filling of the orbitals or slight distortion can give a site a gradient or an asymmetry that the structure's symmetry forbids. Where it makes a site's atoms differ, the largest is given. An NQR line leaves out the hyperfine field of that order, which would split it."], "caution": "Some of these results are doubtful; see the notes after them.", "values": {"sites": {"Sc": {"Vzz_1e21_V_per_m2": -0.87, "asymmetry": 0.0, "isotope": "45Sc", "quadrupole_coupling_size_MHz": 4.6, "highest_NQR_line_MHz": 0.986}, "Hf": {"Vzz_1e21_V_per_m2": 4.37, "asymmetry": 0.0, "isotope": "177Hf", "quadrupole_coupling_size_MHz": 356, "highest_NQR_line_MHz": 76.3}, "Zn": {"Vzz_1e21_V_per_m2": 2.61, "asymmetry": 0.0, "isotope": "67Zn", "quadrupole_coupling_size_MHz": 7.69, "highest_NQR_line_MHz": 2.31}, "Ga": {"Vzz_1e21_V_per_m2": -3.12, "asymmetry": 0.0, "Vzz_axis": "along c", "isotope": "69Ga", "quadrupole_coupling_size_MHz": 12.9, "highest_NQR_line_MHz": 6.44}}}, "structure": {"cell": {"a": 3.285, "c": 6.692}, "sites": [["Sc", "1a", 0, 0, 0], ["Hf", "1a", 0, 0, 0.4936], ["Zn", "1b", 0.5, 0.5, 0.2466], ["Ga", "1b", 0.5, 0.5, 0.7486]], "relaxed_in": "r²SCAN", "starting_structure": "a calculated one from the Alexandria database"}, "ground_state": {"method": "r²SCAN", "program": "dft", "energy_above_hull_meV_per_atom": 82, "magnetic_order": "ferromagnetic", "kind_of_order_is_decided_in_this_method": false}, "notes_on_the_results": {"notes": ["By Löwdin's projections, Ga's p orbital along the axis of Vzz holds 1.00 electrons, and the two across it 0.82 each on average. These counts move charge from anions to cations, so they compare only between sites with like neighbours, and to about 0.03 electron. In our tests an imbalance of under 0.2 electron followed the gradient poorly.", "At Sc, Hf and Zn, a coarser mesh of k-points may change the gradient by up to a quarter, or by 0.04 × 10²¹ V/m² where it is small.", "The remaining notes are on the crystal's structure and ground state.", "The magnetic order is undecided, since the lowest states are too close to rank with confidence. DFT often gives a metal weak moments that the real one lacks, so this one's may not be real."]}, "run_times": {"this_property": ["r²SCAN single point with electric field gradients, 2 runs (4 atoms, spin-polarised): 35 s (5,408 k-points) and 3.8 min (13,750 k-points) on 16 vCPUs.", "r²SCAN single point (4 atoms, 2,744 k-points, spin-polarised): 91 s on 4 vCPUs (Intel Xeon).", "Together these used 75 vCPU-minutes."]}}